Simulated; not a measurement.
{"formula": "MnSn5Se6", "space_group": "C2/m", "property": "Bader charges", "method": {"name": "r²SCAN+rVV10, with Bader's analysis of the density", "program": "our DFT code", "known_error": "In our tests on over 100 crystals, our DFT code's and VASP's mean charges of an element differed by 0.01 e in the median, and by about 0.3 e at most, in perchlorates, where our DFT code's match a calculation with all the electrons."}, "notes": ["A Bader charge is not an oxidation state: in a salt it's usually smaller, and in an alloy it also counts how the atoms share the space.", "Our own script averages the atoms' charges, and gives any maximum of the density on a bond between two like atoms of a non-metal or metalloid to those atoms.", "The values leave out spin–orbit coupling.", "The remaining notes are on the crystal's structure and ground state.", "r²SCAN+rVV10 can choose the wrong magnetic order, or give one to a crystal that really has none."], "caution": "The crystal's structure or ground state is in some doubt; see the notes after the results.", "values": {"mean_charges_e": {"Mn": 1.16, "Sn": 0.92, "Se": -0.96}, "mean_basin_volumes_Å3": {"Mn": 13.5, "Sn": 23.5, "Se": 29.8}}, "structure": {"cell": {"a": 7.26, "b": 12.461, "c": 7.258, "beta": 109.3}, "sites": [["Mn", "2a", 0, 0, 0], ["Sn", "2d", 0, 0.5, 0.5], ["Sn", "4g", 0, 0.3294, 0], ["Sn", "4h", 0, 0.1628, 0.5], ["Se", "4i", 0.2331, 0, 0.7523], ["Se", "8j", 0.2316, 0.1549, 0.2314]], "relaxed_in": "r²SCAN+rVV10", "starting_structure": "a calculated one from the Alexandria database"}, "ground_state": {"method": "r²SCAN+rVV10", "program": "our DFT code", "energy_above_hull_meV_per_atom": 61, "magnetic_order": "antiferromagnetic"}, "notes_on_the_results": {"notes": ["The remaining notes are on the crystal's structure and ground state.", "Calculated moments can open a gap as narrow as this crystal's in one that is really a metal, as r²SCAN's do in TaSe₂, though a real gap may also be wider."]}, "run_times": {"this_property": ["Our DFT code, r²SCAN+rVV10 single point with Bader charges (24 atoms, 144 k-points, spin-polarised): 89 s on 16 vCPUs (AMD EPYC)."]}}